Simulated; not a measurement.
{"series": "the dangling bonds of one stack, in a stack of SiO₂ on relaxed Si₀.₅Ge₀.₅(001)", "what_changes": "its site", "about": "These values are gathered from the members' own records, and the series may have further members that aren't given here. A pair of members is compared in the methods that have both. The methods disagree on it if two put it in opposite orders, each by more than any stated margin, and it's otherwise too close to tell if one is within that margin. Signs are counted likewise. A percentage is null where the mean size is within the margin. Agreement between methods doesn't show that they're right.", "quantities": [{"quantity": "the level +1/0, in eV over the valence edge of Si₀.₅Ge₀.₅", "methods_and_checks": ["Plane-wave PAW DFT, with waves that fade out about a cutoff of 510 eV and end at 561, the one k-point (¼, ¼, ¼) and 0.01 eV of Gaussian smearing. The meta-GGA r²SCAN and the screened hybrid HSE06 each relaxed all the atoms, at a fixed lattice. Each cell is a periodic stack of 200 to 350 atoms or so, and a charge's images are corrected for in a model of layered dielectrics. Each charge has the lowest form that a search found near that site with the charge kept at the defect. Where a level lies outside the stack's gap, one of its charges is only metastable, and may lie several eV over a form that gives its carrier to the bands. A layer's band edges are calculated apart, in the same functional on a k-mesh, and lined up by the potential at its inner atoms. They are the bulk material's, and lack a thin layer's confinement, though a monolayer's are those of the lone sheet. A crystal's have r²SCAN's shift from spin–orbit coupling, which nothing else has, and a glass's lie in the tails of its bands. Against 10 measured levels of dangling bonds at Si and SiC under SiO₂, HSE06 was 0.58 eV off on average (28% of the gap). That failed our check, as it did no better between like cases than predicting no change. On Si its +1/0 levels were on average 0.31 eV too low (28%), and its 0/−1 levels 0.13 eV too high (12%). On SiC those of a C adatom over a second-layer C, which may not be the measured centre, were 2.01 eV too high (62%). Against 46 measured levels of main-group defects in bulk crystals, placed in the middle of such stacks' channels, HSE06 gave a value for 43, and was 0.13 eV off on average (7% of the gap). That missed our marks, but beat predicting no change between like cases. Against 24 measured levels of transition metals placed likewise, HSE06 was 0.18 eV off on average (13% of the gap). That passed our check. Against 9 measured levels in insulators, which are less surely assigned, HSE06 gave a value for 7, and was 0.54 eV off on average (8% of the insulator's calculated gap), mostly too low. That missed our marks, but beat predicting no change between like cases. Against 36 measured valence offsets at insulators, HSE06 was 0.73 eV off on average (36% of their size), mostly too low. That missed our marks, but beat predicting no change between like cases. HSE06's isotropic hyperfine couplings were a median of 22% from 9 measured ones. That missed our marks, but beat predicting no change between like cases."], "members": [{"member": "a dangling bond on Ge, backed by two Si and one Ge, 0.5 Å into the Si₀.₅Ge₀.₅ from interface 2, relaxed Si₀.₅Ge₀.₅(001) under SiO₂ (at H109)", "HSE06": -0.48, "HISS": -0.38, "TASK": -0.88, "r²SCAN": -0.71}, {"member": "a dangling bond on Ge, backed by two Si and one Ge, 0.9 Å into the Si₀.₅Ge₀.₅ from interface 1, relaxed Si₀.₅Ge₀.₅(001) under SiO₂ (at H106)", "HSE06": -0.4, "HISS": -0.32, "TASK": -0.67}, {"member": "a dangling bond on Ge, backed by two Si and one Ge, 1.4 Å into the Si₀.₅Ge₀.₅ from interface 1, relaxed Si₀.₅Ge₀.₅(001) under SiO₂ (at H107)", "HSE06": 0.03, "HISS": 0.14, "TASK": -0.24, "r²SCAN": -0.22}], "agreement": {"margin": 0.05, "HISS against HSE06": {"on_each_member's_sign": {"agree": 2, "disagree": 0, "too_close_to_tell": 1}, "on_each_pair's_order": {"agree": 3, "disagree": 0}, "mean_difference": 0.0967, "mean_absolute_difference_as_percent_of_the_mean_size": 31.9, "mean_absolute_difference_in_changes_between_members_as_percent_of_their_mean_size": 5.9}, "TASK against HSE06": {"on_each_member's_sign": {"agree": 2, "disagree": 0, "too_close_to_tell": 1}, "on_each_pair's_order": {"agree": 3, "disagree": 0}, "mean_difference": -0.313, "mean_absolute_difference_as_percent_of_the_mean_size": 103.3, "mean_absolute_difference_in_changes_between_members_as_percent_of_their_mean_size": 25.5}, "r²SCAN against HSE06": {"on_each_member's_sign": {"agree": 1, "disagree": 0, "too_close_to_tell": 1}, "on_each_pair's_order": {"agree": 1, "disagree": 0}, "mean_difference": -0.24, "mean_absolute_difference_as_percent_of_the_mean_size": 94.1, "mean_absolute_difference_in_changes_between_members_as_percent_of_their_mean_size": 3.9}}}, {"quantity": "the level 0/−1, in eV over the valence edge of Si₀.₅Ge₀.₅", "methods_and_checks": ["Plane-wave PAW DFT, with waves that fade out about a cutoff of 510 eV and end at 561, the one k-point (¼, ¼, ¼) and 0.01 eV of Gaussian smearing. The meta-GGA r²SCAN and the screened hybrid HSE06 each relaxed all the atoms, at a fixed lattice. Each cell is a periodic stack of 200 to 350 atoms or so, and a charge's images are corrected for in a model of layered dielectrics. Each charge has the lowest form that a search found near that site with the charge kept at the defect. Where a level lies outside the stack's gap, one of its charges is only metastable, and may lie several eV over a form that gives its carrier to the bands. A layer's band edges are calculated apart, in the same functional on a k-mesh, and lined up by the potential at its inner atoms. They are the bulk material's, and lack a thin layer's confinement, though a monolayer's are those of the lone sheet. A crystal's have r²SCAN's shift from spin–orbit coupling, which nothing else has, and a glass's lie in the tails of its bands. Against 10 measured levels of dangling bonds at Si and SiC under SiO₂, HSE06 was 0.58 eV off on average (28% of the gap). That failed our check, as it did no better between like cases than predicting no change. On Si its +1/0 levels were on average 0.31 eV too low (28%), and its 0/−1 levels 0.13 eV too high (12%). On SiC those of a C adatom over a second-layer C, which may not be the measured centre, were 2.01 eV too high (62%). Against 46 measured levels of main-group defects in bulk crystals, placed in the middle of such stacks' channels, HSE06 gave a value for 43, and was 0.13 eV off on average (7% of the gap). That missed our marks, but beat predicting no change between like cases. Against 24 measured levels of transition metals placed likewise, HSE06 was 0.18 eV off on average (13% of the gap). That passed our check. Against 9 measured levels in insulators, which are less surely assigned, HSE06 gave a value for 7, and was 0.54 eV off on average (8% of the insulator's calculated gap), mostly too low. That missed our marks, but beat predicting no change between like cases. Against 36 measured valence offsets at insulators, HSE06 was 0.73 eV off on average (36% of their size), mostly too low. That missed our marks, but beat predicting no change between like cases. HSE06's isotropic hyperfine couplings were a median of 22% from 9 measured ones. That missed our marks, but beat predicting no change between like cases."], "members": [{"member": "a dangling bond on Ge, backed by two Si and one Ge, 0.5 Å into the Si₀.₅Ge₀.₅ from interface 2, relaxed Si₀.₅Ge₀.₅(001) under SiO₂ (at H109)", "HSE06": 0.14, "HISS": 0.44, "TASK": -0.04, "r²SCAN": -0.09}, {"member": "a dangling bond on Ge, backed by two Si and one Ge, 0.9 Å into the Si₀.₅Ge₀.₅ from interface 1, relaxed Si₀.₅Ge₀.₅(001) under SiO₂ (at H106)", "HSE06": 0.3, "HISS": 0.6, "TASK": 0.15, "r²SCAN": 0.09}, {"member": "a dangling bond on Ge, backed by two Si and one Ge, 1.4 Å into the Si₀.₅Ge₀.₅ from interface 1, relaxed Si₀.₅Ge₀.₅(001) under SiO₂ (at H107)", "HSE06": 0.61, "HISS": 0.89, "TASK": 0.51, "r²SCAN": 0.37}], "agreement": {"margin": 0.05, "HISS against HSE06": {"on_each_member's_sign": {"agree": 3, "disagree": 0}, "on_each_pair's_order": {"agree": 3, "disagree": 0}, "mean_difference": 0.293, "mean_absolute_difference_as_percent_of_the_mean_size": 83.8, "mean_absolute_difference_in_changes_between_members_as_percent_of_their_mean_size": 4.3}, "TASK against HSE06": {"on_each_member's_sign": {"agree": 2, "disagree": 0, "too_close_to_tell": 1}, "on_each_pair's_order": {"agree": 3, "disagree": 0}, "mean_difference": -0.143, "mean_absolute_difference_as_percent_of_the_mean_size": 41.0, "mean_absolute_difference_in_changes_between_members_as_percent_of_their_mean_size": 17.0}, "r²SCAN against HSE06": {"on_each_member's_sign": {"agree": 2, "disagree": 1}, "on_each_pair's_order": {"agree": 3, "disagree": 0}, "mean_difference": -0.227, "mean_absolute_difference_as_percent_of_the_mean_size": 64.8, "mean_absolute_difference_in_changes_between_members_as_percent_of_their_mean_size": 6.4}}}, {"quantity": "the formation energy of charge +1, in eV, from the site with its H, with atoms exchanged with their elements and the Fermi level at the valence edge of Si₀.₅Ge₀.₅", "methods_and_checks": ["Plane-wave PAW DFT, with waves that fade out about a cutoff of 510 eV and end at 561, the one k-point (¼, ¼, ¼) and 0.01 eV of Gaussian smearing. The meta-GGA r²SCAN and the screened hybrid HSE06 each relaxed all the atoms, at a fixed lattice. Each cell is a periodic stack of 200 to 350 atoms or so, and a charge's images are corrected for in a model of layered dielectrics. Each charge has the lowest form that a search found near that site with the charge kept at the defect. Where a level lies outside the stack's gap, one of its charges is only metastable, and may lie several eV over a form that gives its carrier to the bands. A layer's band edges are calculated apart, in the same functional on a k-mesh, and lined up by the potential at its inner atoms. They are the bulk material's, and lack a thin layer's confinement, though a monolayer's are those of the lone sheet. A crystal's have r²SCAN's shift from spin–orbit coupling, which nothing else has, and a glass's lie in the tails of its bands. Against 10 measured levels of dangling bonds at Si and SiC under SiO₂, HSE06 was 0.58 eV off on average (28% of the gap). That failed our check, as it did no better between like cases than predicting no change. On Si its +1/0 levels were on average 0.31 eV too low (28%), and its 0/−1 levels 0.13 eV too high (12%). On SiC those of a C adatom over a second-layer C, which may not be the measured centre, were 2.01 eV too high (62%). Against 46 measured levels of main-group defects in bulk crystals, placed in the middle of such stacks' channels, HSE06 gave a value for 43, and was 0.13 eV off on average (7% of the gap). That missed our marks, but beat predicting no change between like cases. Against 24 measured levels of transition metals placed likewise, HSE06 was 0.18 eV off on average (13% of the gap). That passed our check. Against 9 measured levels in insulators, which are less surely assigned, HSE06 gave a value for 7, and was 0.54 eV off on average (8% of the insulator's calculated gap), mostly too low. That missed our marks, but beat predicting no change between like cases. Against 36 measured valence offsets at insulators, HSE06 was 0.73 eV off on average (36% of their size), mostly too low. That missed our marks, but beat predicting no change between like cases. HSE06's isotropic hyperfine couplings were a median of 22% from 9 measured ones. That missed our marks, but beat predicting no change between like cases."], "members": [{"member": "a dangling bond on Ge, backed by two Si and one Ge, 0.5 Å into the Si₀.₅Ge₀.₅ from interface 2, relaxed Si₀.₅Ge₀.₅(001) under SiO₂ (at H109)", "HSE06": 1.5, "HISS": 1.48, "r²SCAN": 1.7}, {"member": "a dangling bond on Ge, backed by two Si and one Ge, 0.9 Å into the Si₀.₅Ge₀.₅ from interface 1, relaxed Si₀.₅Ge₀.₅(001) under SiO₂ (at H106)", "HSE06": 1.4, "HISS": 1.39}, {"member": "a dangling bond on Ge, backed by two Si and one Ge, 1.4 Å into the Si₀.₅Ge₀.₅ from interface 1, relaxed Si₀.₅Ge₀.₅(001) under SiO₂ (at H107)", "HSE06": 0.75, "HISS": 0.74, "r²SCAN": 0.98}], "agreement": {"margin": 0.05, "all methods": {"on_each_member's_sign": {"agree": 3, "disagree": 0}, "on_each_pair's_order": {"agree": 3, "disagree": 0}}, "HISS against HSE06": {"on_each_member's_sign": {"agree": 3, "disagree": 0}, "on_each_pair's_order": {"agree": 3, "disagree": 0}, "mean_difference": -0.0133, "mean_absolute_difference_as_percent_of_the_mean_size": 1.1, "mean_absolute_difference_in_changes_between_members_as_percent_of_their_mean_size": 1.3}, "r²SCAN against HSE06": {"on_each_member's_sign": {"agree": 2, "disagree": 0}, "on_each_pair's_order": {"agree": 1, "disagree": 0}, "mean_difference": 0.215, "mean_absolute_difference_as_percent_of_the_mean_size": 19.1, "mean_absolute_difference_in_changes_between_members_as_percent_of_their_mean_size": 4.0}}}, {"quantity": "the formation energy of charge 0, in eV, from the site with its H, with atoms exchanged with their elements", "methods_and_checks": ["Plane-wave PAW DFT, with waves that fade out about a cutoff of 510 eV and end at 561, the one k-point (¼, ¼, ¼) and 0.01 eV of Gaussian smearing. The meta-GGA r²SCAN and the screened hybrid HSE06 each relaxed all the atoms, at a fixed lattice. Each cell is a periodic stack of 200 to 350 atoms or so, and a charge's images are corrected for in a model of layered dielectrics. Each charge has the lowest form that a search found near that site with the charge kept at the defect. Where a level lies outside the stack's gap, one of its charges is only metastable, and may lie several eV over a form that gives its carrier to the bands. A layer's band edges are calculated apart, in the same functional on a k-mesh, and lined up by the potential at its inner atoms. They are the bulk material's, and lack a thin layer's confinement, though a monolayer's are those of the lone sheet. A crystal's have r²SCAN's shift from spin–orbit coupling, which nothing else has, and a glass's lie in the tails of its bands. Against 10 measured levels of dangling bonds at Si and SiC under SiO₂, HSE06 was 0.58 eV off on average (28% of the gap). That failed our check, as it did no better between like cases than predicting no change. On Si its +1/0 levels were on average 0.31 eV too low (28%), and its 0/−1 levels 0.13 eV too high (12%). On SiC those of a C adatom over a second-layer C, which may not be the measured centre, were 2.01 eV too high (62%). Against 46 measured levels of main-group defects in bulk crystals, placed in the middle of such stacks' channels, HSE06 gave a value for 43, and was 0.13 eV off on average (7% of the gap). That missed our marks, but beat predicting no change between like cases. Against 24 measured levels of transition metals placed likewise, HSE06 was 0.18 eV off on average (13% of the gap). That passed our check. Against 9 measured levels in insulators, which are less surely assigned, HSE06 gave a value for 7, and was 0.54 eV off on average (8% of the insulator's calculated gap), mostly too low. That missed our marks, but beat predicting no change between like cases. Against 36 measured valence offsets at insulators, HSE06 was 0.73 eV off on average (36% of their size), mostly too low. That missed our marks, but beat predicting no change between like cases. HSE06's isotropic hyperfine couplings were a median of 22% from 9 measured ones. That missed our marks, but beat predicting no change between like cases."], "members": [{"member": "a dangling bond on Ge, backed by two Si and one Ge, 0.5 Å into the Si₀.₅Ge₀.₅ from interface 2, relaxed Si₀.₅Ge₀.₅(001) under SiO₂ (at H109)", "HSE06": 1.02, "HISS": 1.1, "r²SCAN": 0.99}, {"member": "a dangling bond on Ge, backed by two Si and one Ge, 0.9 Å into the Si₀.₅Ge₀.₅ from interface 1, relaxed Si₀.₅Ge₀.₅(001) under SiO₂ (at H106)", "HSE06": 1.0, "HISS": 1.07, "r²SCAN": 0.97}, {"member": "a dangling bond on Ge, backed by two Si and one Ge, 1.4 Å into the Si₀.₅Ge₀.₅ from interface 1, relaxed Si₀.₅Ge₀.₅(001) under SiO₂ (at H107)", "HSE06": 0.78, "HISS": 0.88, "r²SCAN": 0.75}], "agreement": {"margin": 0.05, "all methods": {"on_each_member's_sign": {"agree": 3, "disagree": 0}, "on_each_pair's_order": {"agree": 2, "disagree": 0, "too_close_to_tell": 1}}, "HISS against HSE06": {"on_each_member's_sign": {"agree": 3, "disagree": 0}, "on_each_pair's_order": {"agree": 2, "disagree": 0, "too_close_to_tell": 1}, "mean_difference": 0.0833, "mean_absolute_difference_as_percent_of_the_mean_size": 8.9, "mean_absolute_difference_in_changes_between_members_as_percent_of_their_mean_size": 12.5}, "r²SCAN against HSE06": {"on_each_member's_sign": {"agree": 3, "disagree": 0}, "on_each_pair's_order": {"agree": 2, "disagree": 0, "too_close_to_tell": 1}, "mean_difference": -0.03, "mean_absolute_difference_as_percent_of_the_mean_size": 3.2, "mean_absolute_difference_in_changes_between_members_as_percent_of_their_mean_size": 0.0}}}, {"quantity": "the formation energy of charge −1, in eV, from the site with its H, with atoms exchanged with their elements and the Fermi level at the valence edge of Si₀.₅Ge₀.₅", "methods_and_checks": ["Plane-wave PAW DFT, with waves that fade out about a cutoff of 510 eV and end at 561, the one k-point (¼, ¼, ¼) and 0.01 eV of Gaussian smearing. The meta-GGA r²SCAN and the screened hybrid HSE06 each relaxed all the atoms, at a fixed lattice. Each cell is a periodic stack of 200 to 350 atoms or so, and a charge's images are corrected for in a model of layered dielectrics. Each charge has the lowest form that a search found near that site with the charge kept at the defect. Where a level lies outside the stack's gap, one of its charges is only metastable, and may lie several eV over a form that gives its carrier to the bands. A layer's band edges are calculated apart, in the same functional on a k-mesh, and lined up by the potential at its inner atoms. They are the bulk material's, and lack a thin layer's confinement, though a monolayer's are those of the lone sheet. A crystal's have r²SCAN's shift from spin–orbit coupling, which nothing else has, and a glass's lie in the tails of its bands. Against 10 measured levels of dangling bonds at Si and SiC under SiO₂, HSE06 was 0.58 eV off on average (28% of the gap). That failed our check, as it did no better between like cases than predicting no change. On Si its +1/0 levels were on average 0.31 eV too low (28%), and its 0/−1 levels 0.13 eV too high (12%). On SiC those of a C adatom over a second-layer C, which may not be the measured centre, were 2.01 eV too high (62%). Against 46 measured levels of main-group defects in bulk crystals, placed in the middle of such stacks' channels, HSE06 gave a value for 43, and was 0.13 eV off on average (7% of the gap). That missed our marks, but beat predicting no change between like cases. Against 24 measured levels of transition metals placed likewise, HSE06 was 0.18 eV off on average (13% of the gap). That passed our check. Against 9 measured levels in insulators, which are less surely assigned, HSE06 gave a value for 7, and was 0.54 eV off on average (8% of the insulator's calculated gap), mostly too low. That missed our marks, but beat predicting no change between like cases. Against 36 measured valence offsets at insulators, HSE06 was 0.73 eV off on average (36% of their size), mostly too low. That missed our marks, but beat predicting no change between like cases. HSE06's isotropic hyperfine couplings were a median of 22% from 9 measured ones. That missed our marks, but beat predicting no change between like cases."], "members": [{"member": "a dangling bond on Ge, backed by two Si and one Ge, 0.5 Å into the Si₀.₅Ge₀.₅ from interface 2, relaxed Si₀.₅Ge₀.₅(001) under SiO₂ (at H109)", "HSE06": 1.16, "HISS": 1.54, "r²SCAN": 0.9}, {"member": "a dangling bond on Ge, backed by two Si and one Ge, 0.9 Å into the Si₀.₅Ge₀.₅ from interface 1, relaxed Si₀.₅Ge₀.₅(001) under SiO₂ (at H106)", "HSE06": 1.3, "HISS": 1.67, "r²SCAN": 1.06}, {"member": "a dangling bond on Ge, backed by two Si and one Ge, 1.4 Å into the Si₀.₅Ge₀.₅ from interface 1, relaxed Si₀.₅Ge₀.₅(001) under SiO₂ (at H107)", "HSE06": 1.39, "HISS": 1.77, "r²SCAN": 1.13}], "agreement": {"margin": 0.05, "all methods": {"on_each_member's_sign": {"agree": 3, "disagree": 0}, "on_each_pair's_order": {"agree": 3, "disagree": 0}}, "HISS against HSE06": {"on_each_member's_sign": {"agree": 3, "disagree": 0}, "on_each_pair's_order": {"agree": 3, "disagree": 0}, "mean_difference": 0.377, "mean_absolute_difference_as_percent_of_the_mean_size": 29.4, "mean_absolute_difference_in_changes_between_members_as_percent_of_their_mean_size": 4.3}, "r²SCAN against HSE06": {"on_each_member's_sign": {"agree": 3, "disagree": 0}, "on_each_pair's_order": {"agree": 3, "disagree": 0}, "mean_difference": -0.253, "mean_absolute_difference_as_percent_of_the_mean_size": 19.7, "mean_absolute_difference_in_changes_between_members_as_percent_of_their_mean_size": 8.7}}}]}